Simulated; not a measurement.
{"formula": "Ni3Sn4", "space_group": "C2/m", "property": "the elastic constants, and the bulk, shear and Young's moduli", "method": {"name": "small strains, starting from the crystal as relaxed in vdW-DF-cx", "program": "VASP 6.6.1", "run_in": "vdW-DF-cx", "as_run": ["VASP strained the relaxed crystal, in vdW-DF-cx."], "in_general": "The cell is strained slightly along each independent direction, its atoms are relaxed, and the elastic constants are read from the stresses, in the ground state's own method and magnetic order. The moduli are Hill's means for a dense polycrystal at 0 K. They say how a perfect crystal gives at first, and nothing of when it yields or breaks. Our DFT code, VASP or ABINIT gives the forces and stresses, and our own scripts fit the constants to them. Outside our DFT code they also relax the atoms, and they correct VASP's stress for its cutoff."}, "notes": ["VASP strained the relaxed crystal, in vdW-DF-cx."], "structure": {"cell": {"a": 12.136, "b": 4.041, "c": 5.207, "beta": 105.26}, "sites": [["Ni", "2a", 0, 0, 0], ["Ni", "4i", 0.2158, 0, 0.3358], ["Sn", "4i", 0.1714, 0, 0.8113], ["Sn", "4i", 0.4279, 0, 0.6871]], "relaxed_in": "vdW-DF-cx", "starting_structure": "a measured one from the Crystallography Open Database"}, "values": {"bulk_modulus_in_GPa": 112, "shear_modulus_in_GPa": 53, "Young's_modulus_in_GPa": 138}, "notes_on_the_results": {"notes": ["Elastic constants in GPa (atoms relaxed under strains of about 2%, x along a and y in the plane of a and b): C₁₁ = 197, C₁₂ = 74.1, C₁₃ = 69.1, C₂₂ = 169, C₂₃ = 89.4, C₃₃ = 181, C₄₄ = 67.1, C₅₅ = 54.6, C₆₆ = 50.6, C₁₅ = −25.2, C₂₅ = 7.0, C₃₅ = −5.9, C₄₆ = 10.9.", "A polycrystal, by Hill's mean: bulk modulus 112 GPa, shear modulus 53.4 GPa, Young's modulus 138 GPa, Poisson's ratio 0.29."]}, "run_times": {"this_calculation": ["The learned potential PET-OMat, finite-difference Hessian to precondition DFT's relaxation, 8 runs (7 atoms): 7 to 8 s each on 4 vCPUs (AMD EPYC), summing to 57 s.", "VASP, vdW-DF-cx relaxation in a fixed cell for the elastic constants, 8 runs (7 atoms, 3,757 k-points): from 66 min (3 steps) to 3.7 h (5 steps) on 16 vCPUs, summing to 17 h.", "Together these used 266 vCPU-hours."]}}